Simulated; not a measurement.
{"fragment": "CH3CNH", "formula": "C2H4N", "face": "Rh(111)", "about": "Part of a network of reactions for the thermal atomic layer deposition of Rh on itself. The slab was cut from the crystal at rev-vdW-DF2's lattice (a = 3.811 Å), and is 6.6 Å thick, with its lowest 50% of atoms held. In rev-vdW-DF2's tests of this slab with Cl, CO and an adatom, a finer k-mesh than the energies' moved an energy of adsorption by up to 0.01 eV (0.6%), a wider cell (where the site was the same) by 0.04 eV (2.1%), and more held layers by 0.06 eV (3.0%), where the percentages are of those energies' mean size. The clean slab has no moment in rev-vdW-DF2, but r²SCAN+rVV10 has a magnetic state that is 3 meV an atom lower, which isn't used.", "method": "Plane-wave PAW DFT. rev-vdW-DF2 made the structures and vibrations, from starts that learned potentials proposed, and r²SCAN+rVV10, optB88-vdW and RPBE are single points on those structures. optB88-vdW is close kin to rev-vdW-DF2, so their agreement shows little, and RPBE has no dispersion, so it binds large fragments too weakly. A star marks what is adsorbed. Each fragment is alone in its cell on a clean face, where a film that grows is crowded and rough. Energies are electronic, with no zero-point energy unless they say so. The slab is Rh64, with its lowest 32 atoms held, in a cell of 1.01 nm² by 25 Å, with a dipole correction. Its k-mesh is 2×2 shifted for structures and 3×3 shifted for energies, which are extrapolated from a Gaussian smearing of 0.2 eV. Each energy had a search for lower electronic states. rev-vdW-DF2's also tested for a magnet, and the other methods have spin only where it found one. Free molecules and solids were relaxed in rev-vdW-DF2 too, in cells and meshes of their own, and each method has one cutoff for them and the slab. Atoms count as bonded within 1.22 times the sum of their covalent radii plus 0.1 Å, and hollows of different stacking aren't told apart. Wavenumbers are with the slab held still, so by the reduced mass the stretch of a bond to one of its atoms is too low, by up to about half where that atom is much the lighter.", "search": "The learned potential PET-MAD relaxed 112 starts, which were made by docking it at random sites. It then tried 64 changes to the lowest. Another learned potential relaxed 144 more starts. DFT relaxed 2 of the proposed structures.", "known_errors": ["Against 9 binding energies of H, O and small molecules on Ru, Rh and Ir, derived from measurements, the mean absolute error was 0.33 eV (29% of the mean size) in rev-vdW-DF2, 0.49 (43%) in r²SCAN+rVV10, 0.33 (29%) in optB88-vdW and 0.29 (25%) in RPBE. In rev-vdW-DF2, all of them were too strong. RPBE's error is mostly that of NH₃ and two alkanes, which it binds too weakly or not at all. In rev-vdW-DF2, 7 differences between them of over 0.2 eV (0.61 on average) were 25% off, and 100% had the right sign. So rev-vdW-DF2 missed our pass mark (0.2 eV and 25%, with differences under 50% off and 85% right in sign). Trends between faces are barely tested. No measured case had a halogen, a precursor or a large ligand, or was on Mo or a compound.", "A random 75 early fragments were searched again, about three times as hard and from another seed. In rev-vdW-DF2 that found a state over 0.1 eV lower (3% of a mean formation energy) in 6 of them, by at most 0.8 eV. The larger ones among them had had about 50 to 65 starts on PET-MAD, where later ones have 112."], "formation_energy_eV": {"reaction": "2 CH4(g) + NH3(g) → CH3CNH* + 3.5 H2(g)", "rev-vdW-DF2": 1.25, "r²SCAN+rVV10": 1.36, "optB88-vdW": 1.28, "RPBE": 2.46, "range": "1.21 eV, 76% of their mean size (0.11 eV without RPBE)", "signs": "agree"}, "in_rev-vdW-DF2": {"bonded": "C to 2 Rh; N to 2 Rh", "bonds_to_the_slab_Å": {"C5–Rh(s)": [2.0, 2.19], "N6–Rh(s)": [2.04, 2.17]}, "own_bonds_Å": {"C1–H2": 1.1, "C1–H3": 1.1, "C1–H4": 1.1, "C1–C5": 1.5, "C5–N6": 1.36, "N6–H7": 1.03}, "bader_charge_e": -0.25, "bader_charges_e": {"C1": 0.03, "H2": 0.04, "H3": 0.02, "H4": 0.04, "C5": 0.3, "N6": -1.06, "H7": 0.39}, "work_function_eV": {"clean": 5.43, "with_it": 4.57}, "d_band_centre_of_the_bonded_atoms_when_clean_eV": -1.77, "largest_move_of_a_slab_atom_Å": 0.13, "wavenumbers_cm-1": "100 141 158 233 256 362 406 571 698 922 970 1019 1186 1287 1336 1401 1417 2911 2975 3015 3326", "poses_and_their_eV_above_it_on_the_structures_mesh": [["C to 2 Rh; N to 2 Rh", 0.0], ["C to 1 Rh; N to 1 Rh", 0.09]], "structure_Å": "C1 0.00 0.00 2.95; H2 0.27 -1.04 2.73; H3 -0.95 0.02 3.52; H4 0.80 0.43 3.58; C5 -0.11 0.81 1.69; N6 -0.81 1.97 1.68; H7 -1.36 2.25 2.51; Rh(s) 1.08 0.70 0.09; Rh(s) -1.64 0.71 0.13; Rh(s) -0.30 3.09 0.06"}, "run_times": ["a search for a fragment's poses with the learned potential PET-MAD (71 atoms): 280 s on 16 vCPUs (AMD EPYC).", "relaxations with a learned potential, and not DFT (71 atoms): 17 s on one shared H100.", "rev-vdW-DF2 relaxation of a slab, 3 runs (64 to 71 atoms): 27 to 163 s each on 16 vCPUs (AMD EPYC).", "rev-vdW-DF2 single point on a slab, with a search for lower electronic states, 4 runs (64 to 71 atoms): 18 to 487 s each on 16 vCPUs (AMD EPYC).", "r²SCAN+rVV10 single point on a slab, with a search for lower electronic states, 2 runs (64 to 71 atoms): 101 to 226 s each on 16 vCPUs (AMD EPYC, Intel Xeon).", "optB88-vdW single point on a slab, with a search for lower electronic states, 2 runs (64 to 71 atoms): 40 to 72 s each on 16 vCPUs (AMD EPYC).", "RPBE single point on a slab, with a search for lower electronic states, 2 runs (64 to 71 atoms): 29 to 64 s each on 16 vCPUs (AMD EPYC).", "rev-vdW-DF2 force constants of an adsorbate by finite differences in the DFT code, 2 runs (71 atoms): 248 to 567 s each on 16 vCPUs (AMD EPYC)."]}